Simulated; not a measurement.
{"material": "amorphous Al₅₇Y₃₂Si₁₁ oxide", "family": "silicate, aluminate and oxynitride glasses", "design": {"Al": 57, "Mg": 0, "Sr": 0, "La": 0, "Y": 32, "Sc": 0, "Ta": 0, "Ti": 0, "nitrogen": 0}, "nominal_atomic_percent": {"Al": 22.31, "Y": 12.52, "Si": 4.3, "O": 60.86}, "method": "A learned potential (a NEP fitted to r²SCAN) cooled 16 melts of about 400 atoms from 3374 K at 7 K/ps in LAMMPS. Anions were kept from pairing in the melts, and any percentage of N in the name is of the anions. The densities and neighbours are the potential's, at 300 K, over the 16 that stayed amorphous. The mean coordination counts the anions around a cation, which lie within 2.4 Å of Al, 2.1 Å of Si and 3 Å of Y. The neighbours are counted in the same way. The rest are means over small cells, which the potential quenched faster. r²SCAN in the DFT code relaxed the atoms without spin, in a cell whose volume the potential had set, and HSE06 was run on the result. A gap lies between a cell's highest filled and lowest empty levels at Γ, so tail and defect states count. The formation energy is from the elements' crystals and O₂ and N₂ molecules, with no correction. The quench is many orders of magnitude faster than any real melt's, and the glass has no hydrogen or pores, so a deposited film may be denser or lighter. This composition may crystallise or unmix when it is really melted.", "check_against_measurements": {"summary": "This method's density was compared with 56 measurements on bulk silicate, aluminate and oxynitride glasses, of which 23 were new after the potential's last refit. It was 4% low on average and 11% low at worst, in the only glass with Ta, and a change between two glasses was off by 3.7% (root mean square). Only one glass had Ti, and every one with nitrogen also had Mg, Sr, Sc, Y or La. The number density is the same quantity over the known mean mass, so it has the same errors. No deposited film was compared, and nor was any gap, formation energy or coordination number.", "properties": {"density": {"bar": "met", "least_change_taken_as_resolved": "8%"}, "number density": {"bar": "met", "least_change_taken_as_resolved": "8%"}}}, "density_g_per_cm3": {"mean": 3.668, "standard_error": 0.014}, "atoms_per_nm3": {"mean": 78.63, "standard_error": 0.294}, "mean_coordination": {"mean": 5.001, "standard_error": 0.015}, "formation_energy_ev_per_atom": {"mean": -3.329, "standard_error": 0.006}, "r2scan_gap_ev": {"mean": 4.335, "standard_error": 0.061}, "hse06_gap_ev": {"mean": 5.377, "standard_error": 0.061}, "each_glass_density_g_per_cm3": [3.7, 3.7, 3.712, 3.648, 3.628, 3.672, 3.709, 3.741, 3.607, 3.706, 3.586, 3.574, 3.693, 3.585, 3.707, 3.725], "neighbours": {"Al": {"O": {"number": 4.287, "distance_angstrom": 1.804}}, "Si": {"O": {"number": 4.004, "distance_angstrom": 1.636}}, "Y": {"O": {"number": 6.617, "distance_angstrom": 2.377}}}, "small_cells": {"asked": 6, "relaxed": 6, "with_hse06": 6, "whose_relaxation_ended_early": 0, "with_crystalline_order": 0}, "run_times": ["a learned potential's quench at 7 K/ps in LAMMPS, 4 melts to a run, 4 runs (399 to 401 atoms): 3,506 to 5,188 s each on 4 vCPUs (AMD EPYC).", "a learned potential's quench of 6 small cells in LAMMPS (79 atoms): 324 s on 4 vCPUs (AMD EPYC).", "r²SCAN relaxation, 6 runs (79 to 82 atoms): 20 to 40 s each on 16 vCPUs (AMD EPYC, Intel Xeon).", "r²SCAN single point, 6 runs (79 to 82 atoms): 8 to 11 s each on 16 vCPUs (AMD EPYC, Intel Xeon).", "HSE06 single point, 6 runs (79 to 82 atoms): 14 to 20 s each on 16 vCPUs (AMD EPYC)."]}